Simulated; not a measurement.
{"formula": "Er2MgGe2", "space_group": "P4/mbm", "property": "electron–phonon coupling and superconductivity", "method": {"name": "Harmonic phonons and their coupling to the electrons by linear response in r²SCAN, without spin–orbit coupling, and then the isotropic Eliashberg equations, with an assumed μ* of 0.13, the conventional value (arXiv:cond-mat/9604124), which we take at the phonons' root mean square energy", "program": "our DFT code", "known_error": "In our tests on 39 superconductors it gave 0.3 to 5.5 times the measured transition temperature, and typically 1.3 times, on 20 its λ was typically 1.5 times the value inferred from experiment, and a few metals that hardly superconduct, or don't, got transitions of up to 12 K, but no crystal in those tests has 4f moments."}, "notes": ["The mesh of phonons stands for a supercell 13 Å wide. The electrons' smearing of 0.4 eV, with which the phonons were calculated, can hide a weak charge-density wave. For the sums over the Fermi surface, the phonons and their coupling were interpolated onto a much denser mesh.", "With an eighth of the points on the mesh for the Fermi surface, λ comes out within 1%. The full mesh's density of states is within 3% of the converged one. The phonons' own mesh wasn't refined. At q = (0.5, 0, 0) and q = (0.5, 0, 0.5) in the reciprocal axes of the cell that is given, where a distortion would double the primitive cell, the phonons are merely interpolated, so an instability there could be missed.", "The 4f moments of Er, which would break the pairs and could remove any transition, are left out.", "A transition temperature of zero means that none was found down to 0.1 K.", "The remaining notes are on the crystal's structure and ground state.", "Er is calculated as trivalent, with its 4f electrons held in the core, so their moment and levels are left out. Its PAW file is pslibrary's, regenerated with an added f projector that was set by agreement with VASP."], "values": {"electron_phonon_coupling_lambda": 0.2, "lambda_by_the_element_that_moves": {"Er": 0.08, "Mg": 0.03, "Ge": 0.09}, "three_lowest_branches_share_of_lambda_percent": 9, "most_strongly_coupled_share_of_the_zone_that_gives_half_of_lambda_percent": 29, "superconducting_temperature_without_4f_moments_K": 0.0, "superconducting_temperature_at_other_mu_star_without_4f_moments_K": {"0.10": 0, "0.16": 0}, "superconducting_temperature_anisotropic_without_4f_moments_K": 0.0, "sommerfeld_coefficient_with_phonon_enhancement_mJ_per_K2_per_mol_of_formula_units": 3.3, "states_of_both_spins_at_fermi_level_per_eV_per_atom": 0.23, "plasma_energy_eV": 2.8, "root_mean_square_fermi_speed_1e6_m_per_s": 0.53, "coupling_weighted_logarithmic_mean_phonon_energy_meV": 16, "coupling_weighted_root_mean_square_phonon_energy_meV": 18, "lambda_times_mean_square_phonon_energy_meV2": 65, "phonon_energy_below_which_half_of_lambda_lies_meV": 16, "highest_phonon_energy_meV": 32}, "structure": {"cell": {"a": 7.178, "c": 4.188}, "sites": [["Er", "4g", 0.1775, 0.6775, 0], ["Mg", "2b", 0, 0, 0.5], ["Ge", "4h", 0.3763, 0.8763, 0.5]], "relaxed_in": "r²SCAN", "starting_structure": "a calculated one from the Materials Project"}, "ground_state": {"method": "r²SCAN", "program": "our DFT code", "energy_above_hull_meV_per_atom": 0, "magnetic_order_without_4f_moments": "none"}, "run_times": {"this_property": ["Our DFT code, r²SCAN single point, 2 runs (10 atoms): 11 s (48 k-points) and 28 s (400 k-points) on 4 vCPUs (Intel Xeon).", "Our DFT code, r²SCAN relaxation (10 atoms, 180 k-points, 2 steps): 11 s on 16 vCPUs (Intel Xeon).", "Our DFT code, r²SCAN DFPT electron–phonon coupling with its ground state, Boltzmann resistivity and Eliashberg equations (10 atoms, 216 k-points, 8-point q-mesh, 4,096-point fine k- and q-mesh): 27 min on 60 vCPUs (Intel Xeon).", "Together these used 27 vCPU-hours."]}}